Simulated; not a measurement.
{"formula": "C6H6N4O4", "space_group": "P-1", "property": "electric field gradients and quadrupole couplings", "method": {"name": "r²SCAN+rVV10", "program": "dft", "known_error": "In our tests on 74 crystals, 83 quadrupole couplings of various elements lay typically 10% from the measured ones, and within 25% four times in five, though small ones can be far off."}, "notes": ["The gradients are for atoms at rest. Vzz is the tensor's principal value of largest size. A coupling is the size of eQVzz/h, for the isotope's tabulated quadrupole moment Q (Stone, IAEA, INDC(NDS)-0833, 2021). A site's number counts its element's sites in the structure's order.", "Our tests had no ²H, and no ¹⁴N in a molecule. Where water or a CH₃, NH₃ or NH₄ group turns, a measured coupling is an average, and can be far smaller."], "caution": "Some of these results are doubtful; see the notes after them.", "values": {"sites": {"C1": {"Vzz_1e21_V_per_m2": 2.93, "asymmetry": 0.77}, "C2": {"Vzz_1e21_V_per_m2": -0.184, "asymmetry": 0.36}, "C3": {"Vzz_1e21_V_per_m2": 3.08, "asymmetry": 0.64}, "C4": {"Vzz_1e21_V_per_m2": 2.82, "asymmetry": 0.2}, "C5": {"Vzz_1e21_V_per_m2": 2.79, "asymmetry": 0.24}, "C6": {"Vzz_1e21_V_per_m2": 3.86, "asymmetry": 0.21}, "H1": {"Vzz_1e21_V_per_m2": 3.58, "asymmetry": 0.16, "isotope": "2H", "quadrupole_coupling_size_MHz": 0.247, "highest_NQR_line_MHz": 0.196}, "H2": {"Vzz_1e21_V_per_m2": 3.39, "asymmetry": 0.14, "isotope": "2H", "quadrupole_coupling_size_MHz": 0.234, "highest_NQR_line_MHz": 0.184}, "H3": {"Vzz_1e21_V_per_m2": 2.85, "asymmetry": 0.13, "isotope": "2H", "quadrupole_coupling_size_MHz": 0.197, "highest_NQR_line_MHz": 0.154}, "H4": {"Vzz_1e21_V_per_m2": 3.47, "asymmetry": 0.15, "isotope": "2H", "quadrupole_coupling_size_MHz": 0.24, "highest_NQR_line_MHz": 0.189}, "H5": {"Vzz_1e21_V_per_m2": 3.53, "asymmetry": 0.13, "isotope": "2H", "quadrupole_coupling_size_MHz": 0.244, "highest_NQR_line_MHz": 0.191}, "H6": {"Vzz_1e21_V_per_m2": 2.93, "asymmetry": 0.02, "isotope": "2H", "quadrupole_coupling_size_MHz": 0.203, "highest_NQR_line_MHz": 0.153}, "O1": {"Vzz_1e21_V_per_m2": -20.9, "asymmetry": 0.89, "isotope": "17O", "quadrupole_coupling_size_MHz": 12.9, "highest_NQR_line_MHz": 3.48}, "O2": {"Vzz_1e21_V_per_m2": -21.2, "asymmetry": 0.86, "isotope": "17O", "quadrupole_coupling_size_MHz": 13.1, "highest_NQR_line_MHz": 3.56}, "O3": {"Vzz_1e21_V_per_m2": -21.6, "asymmetry": 0.8, "isotope": "17O", "quadrupole_coupling_size_MHz": 13.4, "highest_NQR_line_MHz": 3.65}, "O4": {"Vzz_1e21_V_per_m2": -20.3, "asymmetry": 0.98, "isotope": "17O", "quadrupole_coupling_size_MHz": 12.6, "highest_NQR_line_MHz": 3.33}, "N1": {"Vzz_1e21_V_per_m2": -6.74, "asymmetry": 0.5, "Vzz_axis": "at 85° to the line to its nearest atom, an H", "isotope": "14N", "quadrupole_coupling_size_MHz": 3.33, "highest_NQR_line_MHz": 2.91}, "N2": {"Vzz_1e21_V_per_m2": -1.94, "asymmetry": 0.8, "Vzz_axis": "at 61° to its shortest bond (to O)", "isotope": "14N", "quadrupole_coupling_size_MHz": 0.959, "highest_NQR_line_MHz": 0.911}, "N3": {"Vzz_1e21_V_per_m2": -6.37, "asymmetry": 0.45, "Vzz_axis": "at 89° to the line to its nearest atom, an H", "isotope": "14N", "quadrupole_coupling_size_MHz": 3.15, "highest_NQR_line_MHz": 2.72}, "N4": {"Vzz_1e21_V_per_m2": -1.9, "asymmetry": 0.79, "Vzz_axis": "along c", "isotope": "14N", "quadrupole_coupling_size_MHz": 0.937, "highest_NQR_line_MHz": 0.888}}}, "structure": {"cell": {"a": 6.764, "b": 7.097, "c": 9.027, "alpha": 67.75, "beta": 87.94, "gamma": 62.58}, "sites": [["C", "2i", 0.2337, 0.136, 0.4683], ["C", "2i", 0.2351, 0.138, 0.3133], ["C", "2i", 0.2505, 0.3077, 0.1767], ["C", "2i", 0.2553, 0.3192, 0.4871], ["C", "2i", 0.2541, 0.4964, 0.1999], ["C", "2i", 0.2607, 0.4941, 0.3531], ["H", "2i", 0.2092, 0.8399, 0.5729], ["H", "2i", 0.2293, 0.9555, 0.7065], ["H", "2i", 0.2219, 0.0011, 0.2958], ["H", "2i", 0.2665, 0.1489, 0.0265], ["H", "2i", 0.2694, 0.4112, 0.9352], ["H", "2i", 0.2702, 0.6332, 0.3684], ["O", "2i", 0.2425, 0.8506, 0.1002], ["O", "2i", 0.2518, 0.6972, 0.9313], ["O", "2i", 0.265, 0.1762, 0.7622], ["O", "2i", 0.2911, 0.4906, 0.6488], ["N", "2i", 0.2113, 0.9709, 0.5912], ["N", "2i", 0.2498, 0.6914, 0.0706], ["N", "2i", 0.2606, 0.2892, 0.035], ["N", "2i", 0.2711, 0.3294, 0.6399]], "relaxed_in": "r²SCAN+rVV10", "starting_structure": "a measured one from the Crystallography Open Database"}, "ground_state": {"method": "r²SCAN+rVV10", "program": "dft", "energy_above_hull_meV_per_atom": 444, "magnetic_order": "none"}, "notes_on_the_results": {"notes": ["By Löwdin's projections, N1's p orbital along the axis of Vzz holds 1.64 electrons, and the two across it 1.29 each on average; N2's p orbital along the axis of Vzz holds 1.12 electrons, and the two across it 1.07 each on average; N3's p orbital along the axis of Vzz holds 1.61 electrons, and the two across it 1.29 each on average. These counts move charge from anions to cations, so they compare only between sites with like neighbours, and to about 0.03 electron. In our tests such counts followed large changes of a gradient, but not always those of about 10%.", "Where the asymmetry is near 1, Vzz's sign and axis say little.", "The remaining notes are on the crystal's structure and ground state.", "Its volume ends 7% smaller than in the measured structure from which it began. The calculation leaves out thermal and zero-point expansion.", "In our tests on crystals of molecules, so narrow a gap in r²SCAN+rVV10 was typically 25 to 40% narrower than HSE06's, which may itself be too narrow."]}, "run_times": {"this_property": ["r²SCAN+rVV10 single point with electric field gradients (40 atoms, 120 k-points): 12 s on 16 vCPUs (AMD EPYC).", "r²SCAN+rVV10 single point (40 atoms, 120 k-points): 25 s on 16 vCPUs (AMD EPYC).", "Together these used 9.9 vCPU-minutes."]}}